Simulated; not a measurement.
{"formula": "Na2TlIn3I6", "space_group": "C2/m", "property": "Bader charges", "method": {"name": "r²SCAN+rVV10, with Bader's analysis of the density", "program": "our DFT code", "known_error": "In our tests on over 100 crystals, our DFT code's and VASP's mean charges of an element differed by 0.01 e in the median, and by about 0.3 e at most, in perchlorates, where our DFT code's match a calculation with all the electrons."}, "notes": ["Sites are numbered by element in the order of the structure's list, and are given only where an element's atoms differ by 0.05 e or more.", "A Bader charge is not an oxidation state: in a salt it's usually smaller, and in an alloy it also counts how the atoms share the space.", "Our own script averages the atoms' charges, and gives any maximum of the density on a bond between two like atoms of a non-metal or metalloid to those atoms.", "The values leave out spin–orbit coupling.", "The remaining notes are on the crystal's structure and ground state.", "Without spin–orbit coupling, the gap in r²SCAN+rVV10 of a halide of Tl or Pb is typically about 10% too narrow.", "With spin–orbit coupling a gap in r²SCAN+rVV10 is usually too narrow, so it needn't be nearer the real one than the gap without."], "structure": {"cell": {"a": 20.803, "b": 4.733, "c": 9.664, "beta": 103.4}, "sites": [["Na", "4i", 0.3289, 0, 0.6615], ["Tl", "2a", 0, 0, 0], ["In", "2c", 0, 0, 0.5], ["In", "4i", 0.3364, 0, 0.1697], ["I", "4i", 0.1728, 0, 0.1052], ["I", "4i", 0.172, 0, 0.5732], ["I", "4i", 0.4856, 0, 0.7405]], "relaxed_in": "r²SCAN+rVV10", "starting_structure": "a calculated one from the Alexandria database"}, "values": {"mean_charges_e": {"Na": 0.87, "Tl": 0.57, "In": 0.64, "I": -0.7}, "charges_of_unlike_sites_e": {"I1": -0.7, "I2": -0.75, "I3": -0.65}, "mean_basin_volumes_Å3": {"Na": 10.5, "Tl": 33.0, "In": 32.5, "I": 51.9}}, "ground_state": {"method": "r²SCAN+rVV10", "program": "our DFT code", "energy_above_hull_meV_per_atom": 47, "magnetic_order": "none"}, "run_times": {"this_property": ["Our DFT code, r²SCAN+rVV10 single point with Bader charges (12 atoms, 96 k-points): 19 s on 16 vCPUs (Intel Xeon)."]}}